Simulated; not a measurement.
{"formula": "CsRbCuP", "space_group": "P2_1/m", "property": "Bader charges", "method": {"name": "r²SCAN+rVV10, with Bader's analysis of the density", "program": "our DFT code", "known_error": "In our tests on over 100 crystals, our DFT code's and VASP's mean charges of an element differed by 0.01 e in the median, and by about 0.3 e at most, in perchlorates, where our DFT code's match a calculation with all the electrons."}, "notes": ["A Bader charge is not an oxidation state: in a salt it's usually smaller, and in an alloy it also counts how the atoms share the space.", "Our own script averages the atoms' charges, and gives any maximum of the density on a bond between two like atoms of a non-metal or metalloid to those atoms."], "caution": "The crystal's structure or ground state is in some doubt; see the notes after the results.", "values": {"mean_charges_e": {"Cs": 0.68, "Rb": 0.72, "Cu": -0.08, "P": -1.32}, "mean_basin_volumes_Å3": {"Cs": 36.0, "Rb": 27.5, "Cu": 20.7, "P": 36.2}}, "structure": {"cell": {"a": 6.117, "b": 6.031, "c": 6.98, "beta": 110.74}, "sites": [["Cs", "2e", 0.443, 0.25, 0.8267], ["Rb", "2e", 0.7921, 0.25, 0.5091], ["Cu", "2a", 0, 0, 0], ["P", "2e", 0.1796, 0.25, 0.2371]], "relaxed_in": "r²SCAN+rVV10", "starting_structure": "a calculated one from the Open Quantum Materials Database"}, "ground_state": {"method": "r²SCAN+rVV10", "program": "our DFT code", "energy_above_hull_meV_per_atom": 0, "magnetic_order": "none"}, "notes_on_the_results": {"notes": ["The remaining notes are on the crystal's structure and ground state.", "At its size, the gap in r²SCAN+rVV10 is typically 20 to 40% too narrow, by our tests, and can be under half the real one."]}, "run_times": {"this_property": ["Our DFT code, r²SCAN+rVV10 single point with Bader charges (8 atoms, 160 k-points): 56 s on 4 vCPUs (Intel Xeon)."]}}